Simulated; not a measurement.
{"formula": "Ca2WO5", "space_group": "Pnma", "property": "relaxed structure and formation energy", "method": {"name": "r²SCAN", "program": "dft", "known_error": "On oxides and halides in our tests, it missed measured formation enthalpies by 0.07 eV per atom and volumes by 1% on average. Its competing phases and elements may have used any of our builds. Put on one zero, their energies agreed within 0.13 meV per atom in nine of ten, but about one magnetic run in fifty ended in another state."}, "notes": ["The values with spin–orbit coupling rest on a further run, with no atom moved. All the others leave it out.", "The hull is built from a list of measured and predicted phases of these elements, in the same method. Most of those were relaxed by a learned potential and then loosely by DFT, which in a few left the potential's cell as it was.", "In our tests the cohesive energies of 22 transition metals missed by 0.4 eV per atom on average, and a compound carries its elements' errors in proportion.", "A label such as Ca1 counts that element's sites, in the structure's order.", "The formation energy is relative to fcc Ca, bcc W and O₂ molecules.", "The relaxed crystal is itself among the listed phases, one from the Materials Project.", "In a wide-gap oxide of Ti, V, Nb, Ta, Mo or W, the gap in r²SCAN is typically 0 to 15% below the measured edge of absorption, by our tests."], "structure": {"cell": {"a": 7.153, "b": 5.38, "c": 10.521}, "sites": [["Ca", "4c", 0.001, 0.25, 0.2317], ["Ca", "4c", 0.1579, 0.25, 0.5799], ["W", "4c", 0.1886, 0.25, 0.9384], ["O", "4a", 0, 0, 0], ["O", "4c", 0.062, 0.25, 0.7858], ["O", "4c", 0.2712, 0.25, 0.1181], ["O", "8d", 0.1469, 0.4996, 0.3985]], "relaxed_in": "r²SCAN", "before_relaxation": {"source": "a calculated one from the Alexandria database", "space_group": "Pnma", "cell": {"a": 7.367, "b": 5.457, "c": 10.742}, "sites": [["Ca", "4c", 0.0164, 0.25, 0.2437], ["Ca", "4c", 0.1365, 0.25, 0.5788], ["W", "4c", 0.1828, 0.25, 0.9421], ["O", "4a", 0, 0, 0], ["O", "4c", 0.0703, 0.25, 0.7851], ["O", "4c", 0.2711, 0.25, 0.1199], ["O", "8d", 0.1474, 0.5011, 0.4025]]}}, "values": {"formation_energy_eV_per_atom": -2.927, "energy_above_hull_meV_per_atom": 68, "cohesive_energy_eV_per_atom": 6.22, "band_gap_eV": 3.15, "gap_is_direct": false, "least_direct_gap_eV": 3.19, "density_g_per_cm3": 5.64, "volume_Å3_per_atom": 12.65, "magnetic_order": "none", "formation_energy_with_spin_orbit_eV_per_atom": -2.921, "band_gap_with_spin_orbit_eV": 3.11, "least_direct_gap_with_spin_orbit_eV": 3.15, "dimensions_of_bonding": 3, "is_polar": false, "nearest_neighbours_Å": {"W–O": 1.84, "Ca–O": 2.27}, "neighbours": {"Ca1": "8 O at 2.27 to 2.78 Å [2 more O at 3.18 Å]", "Ca2": "10 O at 2.27 to 3.22 Å [1 more O at 3.46 Å]", "W": "6 O (3 at 1.84, 1 at 1.98 and 2 at 2.01 Å) [WO₆ octahedron, angles 84 to 97°]", "O1": "2 W at 2.01 Å (180° apart) and 4 Ca (2 at 2.78 and 2 at 2.92 Å)", "O2": "1 W at 1.84 Å and 4 Ca (1 at 2.27, 2 at 2.73 and 1 at 3.22 Å)", "O3": "1 W at 1.98 Å and 4 Ca (1 at 2.27, 1 at 2.28 and 2 at 2.77 Å)", "O4": "1 W at 1.84 Å and 3 Ca (1 at 2.34, 1 at 2.44 and 1 at 2.57 Å)"}, "shortest_distances_of_other_pairs_Å": {"Ca–W": 3.26, "Ca–Ca": 3.53}, "lowest_mixture_of_other_formulas": [{"formula": "Ca3WO6", "space_group": "R-3", "share_of_atoms": 0.625, "formation_energy_eV_per_atom": -3.067, "structure_is_from": "the Materials Project"}, {"formula": "CaWO4", "space_group": "I4_1/a", "share_of_atoms": 0.375, "formation_energy_eV_per_atom": -2.876, "structure_is_from": "the Materials Project"}], "energy_above_that_mixture_meV_per_atom": 68}, "notes_on_the_results": {"notes": ["DFT reaches this structure both by itself and after a learned potential has taken the relaxation's first steps. No distortion of lower symmetry was looked for, except any that an order of spins or orbitals brings, so the crystal may be unstable against one.", "Through its 8 O, Ca1 shares faces with 4 Ca and 1 W, edges with 2 Ca and 2 W, and corners with 6 Ca and 3 W. Through its 10 O, Ca2 shares faces with 4 Ca and 3 W, edges with 4 Ca and 1 W, and corners with 6 Ca and 1 W. Through its 6 O, W shares faces with 4 Ca, edges with 3 Ca, and corners with 4 Ca and 2 W (W–O–W 180°).", "Another structure of this formula, one from the Materials Project in space group P2_1/c, lies 27 meV per atom below the crystal. That structure has a formation energy of −2.954 eV per atom and 12.8 Å³ per atom, and is listed with 32 atoms in its primitive cell. On its own mesh of k-points, that structure's gap is 3.2 eV in r²SCAN.", "The Ca₃WO₆ in the mixture lies 8 meV per atom below a measured form, which is in space group P2_1/c (COD 1563081).", "No moments survive from a start with parallel spins.", "The band gap is indirect, from the zone-boundary point k = (0.5, 0, 0.5) to Γ. The least direct gap lies at Γ. Here k is in the reciprocal axes of the conventional cell."]}, "run_times": {"relaxation_and_ground_state": ["The learned potential PET-MAD, first guess at the structure, which DFT may not use (32 atoms): 16 s on 4 vCPUs (AMD EPYC).", "r²SCAN single point, 2 runs (32 atoms): 12 s (36 k-points, spin-polarised) and 12 s (108 k-points) on 16 vCPUs (AMD EPYC).", "r²SCAN single point, 2 runs (32 atoms): 14 s (18 k-points) and 30 s (24 k-points, spin-polarised) on 4 vCPUs (AMD EPYC).", "r²SCAN relaxation, 2 runs (32 atoms): 15 s (18 k-points, 7 steps) and 16 s (36 k-points, 6 steps) on 16 vCPUs (AMD EPYC).", "r²SCAN single point with band energies, 3 runs (32 atoms, 36 k-points): from 10 s (bands at 10 k-points) to 18 s (bands at 53 k-points) on 16 vCPUs (AMD EPYC), summing to 40 s.", "r²SCAN+SOC single point with band energies (32 atoms, 18 k-points, bands at 11 k-points): 21 s on 16 vCPUs (AMD EPYC).", "Together these used 35 vCPU-minutes."]}}